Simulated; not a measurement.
{"formula": "Sr6Zn5Ga", "space_group": "Cmmm", "property": "orbital make-up of the electronic states", "method": {"name": "r²SCAN, with Löwdin's projections of the states", "program": "our DFT code", "known_error": "In our tests on 61 crystals, our DFT code and VASP agreed within 0.05 eV on a centre and 1 point on a share nine times in ten, but another choice of orbitals often changes a share by 10 to 60% of itself, and typically moves a centre by 0.1 eV, or by 0.3 for an early metal's d and 0.7 for a metal's p."}, "notes": ["Our DFT code projects the states on free atoms' orbitals, made orthogonal by Löwdin's method, and our own script averages over energy, so counts and shares are approximate.", "A shell's centre is the mean energy of the middle 80% of its filled states, over all its element's atoms, and its marks are the means around their 10% and 90% points. Its count includes its share of the bonds, so a formally empty shell has one too.", "In our tests against measurement (in arXiv:1505.05245 and arXiv:2007.11150), r²SCAN put the d states of Zn and Cd 1.6 to 3.2 eV too high.", "Energies are from the Fermi level, and states are counted down to −17 eV. A shell may have gaps between its marks, so its centre is a mean and needn't be a level. Weight in a distant band can pull a mark far out, and the centre too.", "Densities of states are of both spins, and are converged to about 5%, except beside narrow peaks and in dips. Those at the Fermi level are averaged over about 0.1 eV, so beside a steep edge they take in its tail.", "The rest of the states lies in shells that aren't named, such as most elements' outer s, or in no orbital, as between the atoms. Most metals' empty p shells aren't projected on, so their neighbours' counts and shares take in part of that weight.", "The empty d shell of Sr is projected on for the shares, and not for the counts.", "The d shell of Sr is wide enough to take in part of the neighbours' states, so its weight at the Fermi level can be too high."], "structure": {"cell": {"a": 5.484, "b": 16.462, "c": 7.793}, "sites": [["Sr", "4k", 0, 0, 0.2504], ["Sr", "8n", 0, 0.3338, 0.2503], ["Zn", "2b", 0.5, 0, 0], ["Zn", "4i", 0, 0.1675, 0], ["Zn", "4j", 0, 0.1645, 0.5], ["Ga", "2c", 0.5, 0, 0.5]], "relaxed_in": "r²SCAN", "starting_structure": "a calculated one from the Alexandria database"}, "values": {"filled_shells": {"Zn 3d": {"electrons_per_atom": 10.0, "centre_eV": -7.2, "lower_mark_eV": -7.3, "upper_mark_eV": -7.1}, "Ga 4s": {"electrons_per_atom": 1.7, "centre_eV": -5.59, "lower_mark_eV": -6.3, "upper_mark_eV": -3.5}, "Ga 4p": {"electrons_per_atom": 3.3, "centre_eV": -0.94, "lower_mark_eV": -2.7, "upper_mark_eV": -0.2}}, "states_at_the_fermi_level_per_eV_per_atom": 0.66, "mean_states_per_eV_per_atom_in_ranges_from_the_fermi_level": {"−1.5 to 0 eV": 0.64, "−0.3 to 0 eV": 0.67, "0 to 0.3 eV": 0.59, "0 to 1.5 eV": 0.55}, "shares_at_the_fermi_level_percent": {"Sr 4d": 52, "Ga 4p": 15, "Ga 4s": 1, "the rest": 32}, "states_at_the_fermi_level_per_eV_per_atom_of_its_element": {"Sr 4d": 0.69, "Zn 3d": 0.005, "Ga 4s": 0.04, "Ga 4p": 1.15}}, "ground_state": {"method": "r²SCAN", "program": "our DFT code", "energy_above_hull_meV_per_atom": 46, "magnetic_order": "none"}, "notes_on_the_results": {"notes": ["Within 1.5 eV of the Fermi level the density of states, per eV and atom and averaged over about 0.1 eV, is highest (0.97) at −0.60 eV. It stays above half of that from −1.08 to +0.97 eV. Within 1.5 eV of the Fermi level it is lowest (0.24) at the lower end of that range."]}, "run_times": {"this_property": ["Our DFT code, r²SCAN single point with density of states, 2 runs (12 atoms, 245 k-points, 1,521-point k-mesh for the density of states): 55 to 60 s each on 16 vCPUs (AMD EPYC).", "Of these, the runs added for the analysis of the shells (methods run: r²SCAN) used 16 vCPU-minutes.", "Of these, the runs added for the analysis of the Fermi level (methods run: r²SCAN) used 15 vCPU-minutes.", "A calculation may also rest on runs that weren't added for it."]}}